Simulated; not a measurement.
{"formula": "CuRh2S4", "space_group": "Fd-3m", "property": "sound speeds, the Debye temperature, and rough estimates of the thermal conductivity", "method": {"name": "Christoffel's equation for sound, starting from the crystal as relaxed in BEEF-vdW", "program": "VASP 6.6.1", "run_in": "BEEF-vdW", "by_quantity": ["Debye temperature, longitudinal speed of sound, transverse speed of sound: BEEF-vdW, from the elastic constants"], "in_general": "The elastic constants, from strained cells in the ground state's own method, give the speeds and the Debye temperature. Cahill's model gives the conductivity of a glass, and Slack's formula a rough one for the crystal, with no scattering calculated and the anharmonicity guessed from Poisson's ratio. In our test on 51 measured crystals, with r²SCAN's elastic constants, Slack's was typically off by a factor of 2.6, either way. The ground state's own program gives the stresses. Our own scripts fit the elastic constants to them, and apply the published formulas."}, "values": {"longitudinal_sound_speed_of_a_polycrystal_in_km/s": 5.12, "shear_sound_speed_of_a_polycrystal_in_km/s": 2.4, "Debye_mean_of_the_sound_speeds_in_km/s": 2.7, "highest_sound_speed_in_any_direction_in_km/s": 5.25, "lowest_sound_speed_in_any_direction_in_km/s": 2.27, "acoustic_impedance_of_a_polycrystal_in_MRayl": 27.6, "Debye_temperature_from_the_elastic_constants_in_K": 309, "least_lattice_thermal_conductivity_at_300_K_by_Cahill's_model_in_W/(m_K)": 0.75, "lattice_thermal_conductivity_at_300_K_by_Slack's_formula_in_W/(m_K)": null}, "structure": {"origin_choice": 2, "cell": {"a": 9.931}, "sites": [["Cu", "8a", 0.125, 0.125, 0.125], ["Rh", "16d", 0.5, 0.5, 0.5], ["S", "32e", 0.2597, 0.2597, 0.2597]], "relaxed_in": "BEEF-vdW", "starting_structure": "a measured one from the Crystallography Open Database"}, "notes_on_the_results": {"notes": ["Sound, from the elastic constants by VASP's BEEF-vdW: in a polycrystal 5.12 km/s lengthwise and 2.40 in shear, from a bulk modulus of 100 GPa, a shear modulus of 31.0 GPa and a density of 5.39 g/cm³. Its acoustic impedance is 27.6 MRayl.", "The three waves' speeds in km/s are 5.25, 2.27 and 2.27 along a. Over all directions they range from 2.27 to 5.25.", "Debye temperature: 309 K, from a mean speed of 2.70 km/s, which is over the single crystal's directions and weights the slowest waves most.", "Cahill's model gives 0.75 W/(m K) at 300 K for the conductivity that its lattice would have as a glass, which is roughly the least that it could have.", "In BEEF-vdW it is a metal, whose electrons carry and scatter heat, so Slack's estimate is left out."]}, "run_times": {"this_calculation": ["The learned potential PET-OMat, finite-difference Hessian to precondition DFT's relaxation, 2 runs (14 atoms): 9 to 10 s each on 4 vCPUs (Intel Xeon).", "VASP, BEEF-vdW relaxation in a fixed cell for the elastic constants, 2 runs (14 atoms, 8×8×8 k-mesh): 13 min (3 steps) and 19 min (4 steps) on 16 vCPUs (Intel Xeon).", "Together these used 8.6 vCPU-hours."]}}